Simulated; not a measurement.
{"series": "Capture at the levels of As_N–As_N in wurtzite GaN", "what_changes": "the charge", "about": "These values are gathered from the members' own records, and the series may have further members that aren't given here. A pair of members is compared in the methods that have both. The methods disagree on it if two put it in opposite orders, each by more than any stated margin, and it's otherwise too close to tell if one is within that margin. Signs are counted likewise. A percentage is null where the mean size is within the margin. Agreement between methods doesn't show that they're right.", "quantities": [{"quantity": "the level above the valence band, in eV", "methods_and_checks": ["DFT, in supercells of 120 to 224 sites, with the screened hybrid HSE06, r²SCAN with 1/ε∞ of exact exchange (DD-r²SCAN), the middle-range hybrid HISS and plain r²SCAN. Each has its own band edges and its own curves, along the line between the two charges' minima. A small v is a vacancy. HSE06's levels passed their lab check, missing 55 measured ones, mostly in Si, Ge and GaN, by 0.13 eV on average (10% of the gap), while HISS's and r²SCAN's failed it. HSE06's differences within a host missed by 0.14 eV, nearly their own mean size, its only three in oxides were about 0.4 eV too shallow, and no gate oxide or silicon nitride was checked."], "members": [{"member": "(+2/+1)", "HSE06": 1.15, "DD-r²SCAN": 1.24, "HISS": 1.41, "r²SCAN": 0.53}, {"member": "(+1/0)", "HSE06": 1.25, "DD-r²SCAN": 1.43, "HISS": 1.5, "r²SCAN": 0.78}], "agreement": {"margin": 0.03, "all methods": {"on_each_member's_sign": {"disagree": 0}, "on_each_pair's_order": {"disagree": 0}}, "DD-r²SCAN against HSE06": {"on_each_member's_sign": {"disagree": 0}, "on_each_pair's_order": {"disagree": 0}, "mean_difference": 0.135, "mean_absolute_difference_as_percent_of_the_mean_size": 11.2, "mean_absolute_difference_in_changes_between_members_as_percent_of_their_mean_size": 90.0}, "HISS against HSE06": {"on_each_member's_sign": {"disagree": 0}, "on_each_pair's_order": {"disagree": 0}, "mean_difference": 0.255, "mean_absolute_difference_as_percent_of_the_mean_size": 21.2, "mean_absolute_difference_in_changes_between_members_as_percent_of_their_mean_size": 10.0}, "r²SCAN against HSE06": {"on_each_member's_sign": {"disagree": 0}, "on_each_pair's_order": {"disagree": 0}, "mean_difference": -0.545, "mean_absolute_difference_as_percent_of_the_mean_size": 45.4, "mean_absolute_difference_in_changes_between_members_as_percent_of_their_mean_size": 150.0}}}, {"quantity": "the mean of the two charges' relaxation energies, in eV", "methods_and_checks": ["DFT, in supercells of 120 to 224 sites, with the screened hybrid HSE06, r²SCAN with 1/ε∞ of exact exchange (DD-r²SCAN), the middle-range hybrid HISS and plain r²SCAN. Each has its own band edges and its own curves, along the line between the two charges' minima. A small v is a vacancy. These missed their lab check: 20 in HSE06, mostly in GaN, were too large by 0.17 eV on average (53% of their mean), as an offset and not a factor, though changes within a host were good to 28%."], "members": [{"member": "(+2/+1)", "HSE06": 0.91, "DD-r²SCAN": 0.93, "HISS": 1.03, "r²SCAN": 0.77}, {"member": "(+1/0)", "HSE06": 0.59, "DD-r²SCAN": 0.59, "HISS": 0.64, "r²SCAN": 0.5}], "agreement": {"margin": 0.03, "all methods": {"on_each_member's_sign": {"disagree": 0}, "on_each_pair's_order": {"disagree": 0}}, "DD-r²SCAN against HSE06": {"on_each_member's_sign": {"disagree": 0}, "on_each_pair's_order": {"disagree": 0}, "mean_difference": 0.01, "mean_absolute_difference_as_percent_of_the_mean_size": 1.3, "mean_absolute_difference_in_changes_between_members_as_percent_of_their_mean_size": 6.3}, "HISS against HSE06": {"on_each_member's_sign": {"disagree": 0}, "on_each_pair's_order": {"disagree": 0}, "mean_difference": 0.085, "mean_absolute_difference_as_percent_of_the_mean_size": 11.3, "mean_absolute_difference_in_changes_between_members_as_percent_of_their_mean_size": 21.9}, "r²SCAN against HSE06": {"on_each_member's_sign": {"disagree": 0}, "on_each_pair's_order": {"disagree": 0}, "mean_difference": -0.115, "mean_absolute_difference_as_percent_of_the_mean_size": 15.3, "mean_absolute_difference_in_changes_between_members_as_percent_of_their_mean_size": 15.6}}}, {"quantity": "the classical barrier to capturing an electron, in eV, where the level is in the gap and the curves give one under 2.5", "methods_and_checks": ["DFT, in supercells of 120 to 224 sites, with the screened hybrid HSE06, r²SCAN with 1/ε∞ of exact exchange (DD-r²SCAN), the middle-range hybrid HISS and plain r²SCAN. Each has its own band edges and its own curves, along the line between the two charges' minima. A small v is a vacancy. These missed their lab check: half of 16 in HSE06 were 0.12 to 2.3 eV where the measured activation energy is under 0.09, so a high one doesn't show that the real capture is slow."], "members": [{"member": "(+2/+1)"}, {"member": "(+1/0)"}]}, {"quantity": "the classical barrier to capturing a hole, in eV, where the level is in the gap and the curves give one under 2.5", "methods_and_checks": ["DFT, in supercells of 120 to 224 sites, with the screened hybrid HSE06, r²SCAN with 1/ε∞ of exact exchange (DD-r²SCAN), the middle-range hybrid HISS and plain r²SCAN. Each has its own band edges and its own curves, along the line between the two charges' minima. A small v is a vacancy. These missed their lab check: half of 16 in HSE06 were 0.12 to 2.3 eV where the measured activation energy is under 0.09, so a high one doesn't show that the real capture is slow."], "members": [{"member": "(+2/+1)", "HSE06": 0.05, "DD-r²SCAN": 0.09, "r²SCAN": 0.01}, {"member": "(+1/0)", "note": "HSE06's and DD-r²SCAN's rest on an extended curve.", "r²SCAN": 0.08}]}]}